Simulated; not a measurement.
{"formula": "La2AgInTe5", "space_group": "Cmc2_1", "property": "electric field gradients and quadrupole couplings", "method": {"name": "r²SCAN+rVV10", "program": "dft", "known_error": "In our tests on 74 crystals, 83 quadrupole couplings of various elements lay typically 10% from the measured ones, and within 25% four times in five, though small ones can be far off."}, "notes": ["The gradients are for atoms at rest. Vzz is the tensor's principal value of largest size. A coupling is the size of eQVzz/h, for the isotope's tabulated quadrupole moment Q (Stone, IAEA, INDC(NDS)-0833, 2021). A site's number counts its element's sites in the structure's order.", "Spin–orbit coupling is left out, which can move the gradients at and beside In and Te. In our tests it moved some heavy elements' by next to nothing, and Bi's in Bi₂Se₃ by over half.", "The remaining notes are on the crystal's structure and ground state.", "r²SCAN+rVV10 puts Cu's and Ag's filled d levels too high, so such a compound's gap is typically 0.6 to 1.1 eV too narrow, and can close."], "structure": {"cell": {"a": 4.433, "b": 19.508, "c": 12.926}, "sites": [["Ag", "4a", 0, 0.226, 0], ["La", "4a", 0, 0.1202, 0.279], ["La", "4a", 0, 0.1243, 0.658], ["In", "4a", 0, 0.4103, 0.4492], ["Te", "4a", 0, 0.0353, 0.0525], ["Te", "4a", 0, 0.298, 0.6387], ["Te", "4a", 0, 0.2988, 0.3139], ["Te", "4a", 0, 0.3657, 0.97], ["Te", "4a", 0, 0.49, 0.2591]], "relaxed_in": "r²SCAN+rVV10", "starting_structure": "a calculated one from the Alexandria database"}, "values": {"sites": {"Ag": {"Vzz_1e21_V_per_m2": 4.48, "asymmetry": 0.74}, "La1": {"Vzz_1e21_V_per_m2": 4.73, "asymmetry": 0.38, "isotope": "139La", "quadrupole_coupling_size_MHz": 23.5, "highest_NQR_line_MHz": 4.97}, "La2": {"Vzz_1e21_V_per_m2": 5.0, "asymmetry": 0.12, "isotope": "139La", "quadrupole_coupling_size_MHz": 24.9, "highest_NQR_line_MHz": 5.33}, "In": {"Vzz_1e21_V_per_m2": 7.17, "asymmetry": 0.72, "Vzz_axis": "at 81° to its shortest bond (to Te)", "isotope": "115In", "quadrupole_coupling_size_MHz": 134, "highest_NQR_line_MHz": 21.3}, "Te1": {"Vzz_1e21_V_per_m2": -33.1, "asymmetry": 0.37}, "Te2": {"Vzz_1e21_V_per_m2": -7.23, "asymmetry": 0.16}, "Te3": {"Vzz_1e21_V_per_m2": 29.3, "asymmetry": 0.18}, "Te4": {"Vzz_1e21_V_per_m2": 3.41, "asymmetry": 0.6}, "Te5": {"Vzz_1e21_V_per_m2": 11.6, "asymmetry": 0.05}}}, "ground_state": {"method": "r²SCAN+rVV10", "program": "dft", "energy_above_hull_meV_per_atom": 49, "magnetic_order": "none"}, "notes_on_the_results": {"notes": ["By Löwdin's projections, In's p orbital along the axis of Vzz holds 0.60 electrons, and the two across it 0.63 each on average. These counts move charge from anions to cations, so they compare only between sites with like neighbours, and to about 0.03 electron. In our tests an imbalance of under 0.2 electron followed the gradient poorly."]}, "run_times": {"this_property": ["r²SCAN+rVV10 single point with electric field gradients (18 atoms, 80 k-points): 34 s on 16 vCPUs (AMD EPYC).", "r²SCAN+rVV10 single point (18 atoms, 80 k-points): 41 s on 16 vCPUs (AMD EPYC).", "Together these used 20 vCPU-minutes."]}}